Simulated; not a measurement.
{"formula": "K2Ce2MgSe6", "space_group": "C2/m", "property": "effective masses", "method": {"name": "r²SCAN+rVV10 without spin–orbit coupling or phonons, as the bare bands' conductivity masses, averaged over each edge's carriers at 300 K", "program": "The DFT code and BoltzTraP2 26.3.1"}, "notes": ["A carrier's mass is the harmonic mean over directions.", "The distance to the next band is the least at one k-point, among the states within 0.1 eV of the edge.", "A density-of-states mass gives the effective density of states at 300 K, and can lie under the conductivity mass where a band isn't parabolic.", "Values are capped at 50 mₑ. A heavier mass is only rough, and the interpolation's noise can make it far too light.", "Coordinates of k are in the reciprocal axes of the conventional cell.", "The remaining notes are on the crystal's structure and ground state.", "r²SCAN leaves the 4f electron of trivalent Ce at the Fermi level, which can make an insulator a metal. A partly filled 4f shell has several states in r²SCAN, and a calculation can end in one that is up to 0.1 eV per atom above the lowest.", "The gap in r²SCAN+rVV10 is typically 20 to 30% too narrow, by our tests."], "caution": "Some of these results are doubtful; see the notes after them.", "structure": {"cell": {"a": 7.156, "b": 12.372, "c": 8.01, "beta": 107.19}, "sites": [["K", "4g", 0, 0.1662, 0], ["Ce", "4h", 0, 0.3337, 0.5], ["Mg", "2c", 0, 0, 0.5], ["Se", "4i", 0.2589, 0, 0.3008], ["Se", "8j", 0.2318, 0.1652, 0.7015]], "relaxed_in": "r²SCAN+rVV10", "starting_structure": "a calculated one from the Alexandria database"}, "values": {"electron_mass_mₑ": "over 50", "electron_masses_by_direction_mₑ": {"along b": "over 50", "along a": "over 50", "normal to the ab plane": "over 50"}, "electron_density_of_states_mass_mₑ": 28, "effective_density_of_conduction_states_at_300_K_per_cm3": 3.8e+21, "conduction_bottom_at": "zone-boundary point k = (0, 0, 0.5)", "distance_to_the_next_conduction_band_eV": 0.0, "hole_mass_mₑ": 2.8, "hole_masses_by_direction_mₑ": {"along b": 1.8, "at 4° from a": 2.1, "at 4° from the normal to the ab plane": 14}, "hole_density_of_states_mass_mₑ": 6.9, "effective_density_of_valence_states_at_300_K_per_cm3": 4.5e+20, "valence_top_at": "Γ", "distance_to_the_next_valence_band_eV": 0.0}, "ground_state": {"method": "r²SCAN+rVV10", "program": "dft", "energy_above_hull_meV_per_atom": 70, "magnetic_order": "none"}, "notes_on_the_results": {"notes": ["The conduction band comes within 0.02 eV of its bottom at Γ too.", "Electrons, whose edge lies at the zone-boundary point k = (0, 0, 0.5): 79 mₑ along b, 87 along a and 3100 normal to the ab plane, with a harmonic mean of 120. Their band comes within 0.02 eV of that edge at Γ, where the gap counts as direct. Their density-of-states mass, with all bands and valleys, is 28.3 mₑ. At the edge's own wavevector, the next band lies 0.07 eV higher. Among the states within 0.1 eV of the edge, that vertical distance falls to zero.", "The conduction band may be cerium's 4f, which r²SCAN misplaces.", "The remaining notes are on the crystal's structure and ground state.", "Its Ce comes out tetravalent, with no moment, which is doubtful in a compound without N, O, F or Cl: in our tests Ce was trivalent in all 30 such compounds that had a gap and a measured structure, though most of their formulas ask for that. So the real crystal, if it exists, may have moments on Ce, and then a narrower gap or none, whatever the method's usual error."], "on_the_method": {"known_error": "We have no test on bands as narrow as its electrons', whose masses depend strongly on the functional, and whose real carriers often hop as small polarons."}}, "run_times": {"this_property": ["r²SCAN+rVV10 single point with band energies, 6 runs (11 atoms, 30 k-points): from 11 s (bands at 124 k-points) to 57 s (bands at 320 k-points) on 16 vCPUs (Intel Xeon), summing to 3.6 min.", "BoltzTraP2, band interpolation and Boltzmann transport (11 atoms, 18 bands, 696 irreducible k-points): 35 s on 4 vCPUs (AMD EPYC).", "Together these used 60 vCPU-minutes."]}}